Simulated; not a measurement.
{"step": "Ti(CH3NCH2)(N(CH3)2)* → Ti(N(CH3)2)* + CH3NCH2*", "face": "γ-TiAl(110)", "about": "Part of a network of reactions for the thermal atomic layer deposition of TiAl on itself. The slab was cut from the crystal at rev-vdW-DF2's lattice (a = 2.808, c = 4.064 Å), and is 8.4 Å thick, with its lowest 57% of atoms held and Al outermost. Its indices are those of the usual four-atom cell, whose a is √2 times that one. In rev-vdW-DF2 it had the lowest surface energy, by only 1 to 3%, of 8 endings of 5 low-index faces that aren't polar, each in its smallest cell, at chemical potentials midway between those of the film's equilibria with its two neighbouring solids. In rev-vdW-DF2's tests of this slab with Cl, CO and an adatom, a finer k-mesh than the energies' moved an energy of adsorption by up to 0.02 eV (1.3%), a wider cell (where the site was the same) by 0.02 eV (1.4%), and more held layers by 0.09 eV (6.0%), where the percentages are of those energies' mean size. The film is taken to be this form of the crystal, though it may grow in another, or be amorphous. The clean slab has no moment in rev-vdW-DF2, but r²SCAN+rVV10 has a magnetic state that is 5 meV an atom lower, which isn't used.", "method": "Plane-wave PAW DFT in our DFT code. rev-vdW-DF2 made the structures and vibrations, from starts that learned potentials proposed, and r²SCAN+rVV10, optB88-vdW and RPBE are single points on those structures. optB88-vdW is close kin to rev-vdW-DF2, so their agreement shows little, and RPBE has no dispersion, so it binds large fragments too weakly. A star marks what is adsorbed. Each fragment is alone in its cell on a clean face, where a film that grows is crowded and rough. Energies are electronic, with no zero-point energy unless they say so. The slab is Al48Ti36, with its lowest 48 atoms held, in a cell of 1.37 nm² by 25 Å, with a dipole correction. Its k-mesh is 2×2 shifted for structures and 3×3 for energies, which are extrapolated from a Gaussian smearing of 0.2 eV. Each energy had a search for lower electronic states. rev-vdW-DF2's also tested for a magnet, and the other methods have spin only where it found one. Wavenumbers are with the slab held still, so by the reduced mass the stretch of a bond to one of its atoms is too low, by up to about half where that atom is much the lighter. Reactants and products are each at their lowest found, and apart, from runs that aren't among those timed here. Atoms count as bonded within 1.22 times the sum of their covalent radii plus 0.1 Å, and hollows of different stacking aren't told apart.", "search": "The learned potential PET-MAD began 18 scans and 40 guesses with the bonds half made, and refined the lowest, which it also tried at 24 other places. Another learned potential climbed from 32 copies of the lowest tops. DFT tried 4 of the lowest paths, and a lower one may exist. Moves between sites and conformers are taken to be faster than the step. One calculator jumped between all these structures, which is the likely cause of any warning on its trajectory's energy.", "known_errors": ["Against 15 barriers of small molecules on Ru, Rh, Ir and NiAl, derived from measurements (three are those of functionals that match molecular beams, one of them RPBE), the mean absolute error was 0.41 eV (46% of the mean size) in rev-vdW-DF2, 0.50 (55%) in r²SCAN+rVV10, 0.35 (39%) in optB88-vdW and 0.16 (18%) in RPBE. On average rev-vdW-DF2 put the 7 from the gas 0.56 eV (77%) too low, the 5 splittings on the surface 0.29 eV (31%) too low and the 3 recombinations 0.28 eV (22%) too high. In rev-vdW-DF2, 29 differences between them of over 0.2 eV (0.87 on average) were 58% off, and 86% had the right sign. So rev-vdW-DF2 missed our pass mark (0.2 eV and 25%, with differences under 50% off and 85% right in sign). RPBE met it. Trends between faces are barely tested. No measured case had a halogen, a precursor or a large ligand, or was on Mo or a silicide.", "In all 26 whole reactions that were checked against tabulated enthalpies (of metal halides, carbonyls and RuO₄), all four methods put the way from the gaseous precursor to the film too far uphill, by a mean 1.6 to 1.9 eV a molecule (47% to 57% of the mean size). Their spread doesn't show this error, and how it's shared among the steps is unknown.", "A random 162 steps were searched again on PET-MAD alone, about three times as hard and from another seed. In rev-vdW-DF2 its top was over 0.1 eV lower (about 14% of a typical barrier) in 24, and that much higher in 11. Only 10 of the lower ones were converged saddles that lead to the products, and those were at most 0.5 eV lower.", "As a test of the program alone, VASP made r²SCAN+rVV10 single points on the same structures for 1099 steps of smaller fragments without spin. Its barriers differed from our DFT code's by a mean 0.004 eV (0.6% of their mean size), and by at most 0.03."], "outcome": "The top is a saddle that was converged on DFT's forces, with a negative curvature along its mode. DFT relaxations from its two sides gave the structures before and after it. Those could stop at 0.05 eV/Å, so either may be a shelf and no true minimum.", "top_above_the_reactants_eV": {"rev-vdW-DF2": 1.75, "r²SCAN+rVV10": 1.97, "optB88-vdW": 1.69, "RPBE": 1.77, "range": "0.28 eV, 16% of their mean size (0.28 eV without RPBE)"}, "reaction_energy_eV": {"rev-vdW-DF2": 1.08, "r²SCAN+rVV10": 1.22, "optB88-vdW": 1.15, "RPBE": 1.35, "range": "0.27 eV, 22% of their mean size (0.14 eV without RPBE)", "signs": "agree"}, "rates": {"about": "By transition-state theory, at kT/h over the highest in free energy of the top and the two sides, with no tunnelling, diffusion or count of equivalent paths. Where two fragments meet, a constant is per site, and is to be multiplied by both coverages. The adsorbate's atoms vibrate harmonically on a rigid slab, with imaginary modes and those under 50 cm⁻¹ raised to that, which understates the entropy of what is loosely bound.", "°C": [200, 300, 400], "forward": {"rev-vdW-DF2_zero_point_change_to_the_top_eV": -0.02, "rev-vdW-DF2_prefactor_over_the_top_at_300_°C_per_s": "7.7e+12", "log10_rate_constant_per_s": {"rev-vdW-DF2": [-5.6, -2.3, -0.1], "r²SCAN+rVV10": [-7.9, -4.3, -1.7], "optB88-vdW": [-4.9, -1.8, 0.4], "RPBE": [-5.8, -2.5, -0.2], "range": [3.0, 2.5, 2.1], "range_without_RPBE": [3.0, 2.5, 2.1]}}, "backward": {"rev-vdW-DF2_zero_point_change_to_the_top_eV": 0.01, "rev-vdW-DF2_prefactor_over_the_top_at_300_°C_per_s": "2.1e+13", "log10_rate_constant_per_s": {"rev-vdW-DF2": [6.1, 7.4, 8.3], "r²SCAN+rVV10": [5.1, 6.6, 7.6], "optB88-vdW": [7.4, 8.5, 9.2], "RPBE": [8.7, 9.6, 10.1], "range": [3.6, 3.0, 2.5], "range_without_RPBE": [2.3, 1.9, 1.6]}}}, "in_rev-vdW-DF2": {"apart": {"Ti(CH3NCH2)(N(CH3)2)*": "Ti to 4 Al and 1 Ti; C to 1 Al; N to 1 Al (×2)", "Ti(N(CH3)2)*": "Ti to 4 Al and 1 Ti; N to 1 Al", "CH3NCH2*": "C to 1 Al and 2 Ti; H to 1 Ti; N to 1 Al and 1 Ti"}, "along_the_path": {"before": {"eV_against_the_top_on_the_structures_mesh": -0.94, "parting_Ti1–N5_Å": 2.03, "bonded": "Ti to 4 Al and 2 Ti; C to 1 Al; N to 1 Al (×2)"}, "top": {"eV_against_the_top_on_the_structures_mesh": 0.0, "parting_Ti1–N5_Å": 3.69, "bonded": "Ti to 4 Al and 1 Ti; C to 1 Al; N to 1 Al (×2)"}, "after": {"eV_against_the_top_on_the_structures_mesh": -0.23, "parting_Ti1–N5_Å": 4.14, "bonded": "Ti to 4 Al and 1 Ti; C to 1 Al; N to 1 Al and 1 Ti; N to 1 Al"}}, "at_the_top": {"bonds_to_the_slab_Å": {"Ti1–Ti(s)": [2.47], "Ti1–Al(s)": [2.7, 2.7, 2.81, 2.83], "C2–Al(s)": [2.01], "N5–Al(s)": [1.86], "N14–Al(s)": [2.02]}, "own_bonds_Å": {"C2–N5": 1.46, "N5–C6": 1.45, "Ti1–N14": 2.1, "C10–N14": 1.47, "N14–C15": 1.47}, "bader_charge_e": -1.46, "bader_charges_e": {"Ti1": 0.74, "C2": -0.31, "N5": -1.36, "C6": 0.33, "C10": 0.27, "N14": -1.36, "C15": 0.31}, "work_function_eV": {"clean": 4.29, "with_it": 3.76}, "d_band_centre_of_the_bonded_atoms_when_clean_eV": 1.13, "moment_of_the_cell_μB": 0.34, "largest_move_of_a_slab_atom_Å": 0.26, "wavenumbers_cm-1": "34i 44 83 106 135 137 179 186 198 200 211 220 230 245 277 285 346 414 473 568 607 883 924 1028 1063 1066 1077 1090 1107 1117 1134 1193 1203 1380 1384 1404 1405 1411 1417 1426 1437 1441 1453 2824 2845 2861 2864 2879 2882 2918 2931 2950 2970 2991", "structure_Å": "Ti1 0.00 0.00 1.10; C2 2.53 -3.63 1.92; H3 3.43 -4.18 2.28; H4 1.79 -3.70 2.75; N5 2.88 -2.25 1.59; C6 3.68 -1.60 2.61; H7 4.63 -2.15 2.79; H8 3.14 -1.57 3.58; H9 3.93 -0.57 2.32; C10 -0.68 -2.15 2.77; H11 0.25 -2.36 2.22; H12 -1.22 -3.12 2.85; H13 -0.42 -1.81 3.79; N14 -1.48 -1.14 2.06; C15 -2.61 -0.69 2.90; H16 -3.26 -1.54 3.17; H17 -3.22 0.05 2.35; H18 -2.24 -0.22 3.83; Ti(s) 0.00 -0.13 -1.36; Al(s) -2.01 -1.54 0.16; Al(s) 2.21 -1.40 0.08; Al(s) -2.04 1.35 -0.04; Al(s) 2.27 1.29 0.00; Al(s) 2.02 -4.47 0.17"}}, "doubts": ["Some of these results are doubtful; see the notes after them."], "notes_on_the_results": {"doubts": ["Ti(N(CH3)2)* has a moment, but r²SCAN+rVV10 would make the whole slab a magnet. So that method ran without spin, and its energy includes rev-vdW-DF2's change with spin, of -0.01 eV.", "The top has a moment, but r²SCAN+rVV10 would make the whole slab a magnet. So that method ran without spin, and its energy includes rev-vdW-DF2's change with spin, of -0.02 eV.", "The top has a moment in RPBE that differs from rev-vdW-DF2's by over 2 μB, so that energy may include the slab's own magnetism."]}, "run_times": ["a search for a fragment's poses with the learned potential PET-MAD (102 atoms): 816 s on 16 vCPUs (AMD EPYC).", "a search for a step's saddles with the learned potential PET-MAD (102 atoms): 1,443 s on 16 vCPUs (AMD EPYC).", "rev-vdW-DF2 search for a saddle and its ends in our DFT code, with the learned potential PET-MAD choosing the steps, 2 runs (102 atoms): 864 to 928 s each on 16 vCPUs (AMD EPYC).", "rev-vdW-DF2 relaxation of a slab in our DFT code (84 atoms): 24 s on 16 vCPUs (AMD EPYC).", "rev-vdW-DF2 single point on a slab in our DFT code, with a search for lower electronic states, 4 runs (84 to 102 atoms): 22 to 414 s each on 16 vCPUs (AMD EPYC, Intel Xeon).", "r²SCAN+rVV10 single point on a slab in our DFT code, with a search for lower electronic states, 2 runs (84 to 102 atoms): 85 to 468 s each on 16 vCPUs (AMD EPYC, Intel Xeon).", "optB88-vdW single point on a slab in our DFT code, with a search for lower electronic states (84 atoms): 35 s on 16 vCPUs (AMD EPYC).", "RPBE single point on a slab in our DFT code, with a search for lower electronic states (84 atoms): 26 s on 16 vCPUs (AMD EPYC).", "searches for saddles and their ends with a learned potential, and not DFT (102 atoms): 13 s on one shared H100.", "optB88-vdW single point on a slab in our DFT code, with a search for lower electronic states (102 atoms): 242 s on 32 vCPUs (Intel Xeon).", "RPBE single point on a slab in our DFT code, with a search for lower electronic states (102 atoms): 201 s on 32 vCPUs (AMD EPYC).", "rev-vdW-DF2 force constants of an adsorbate by finite differences in our DFT code, 3 runs (102 atoms): 462 to 632 s each on 16 vCPUs (AMD EPYC)."]}